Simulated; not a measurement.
{"formula": "Fe3GaSn2", "space_group": "P6/mmm", "property": "optical response and colour of a metal", "method": {"name": "r²SCAN", "program": "dft", "known_error": "In our tests on 21 metals, its reflectance near 633 nm missed the measured one by 4 percentage points in the median, but by 19 to 28 in copper, TiN and AuAl₂, and in an earlier test by 38 in VN."}, "notes": ["The spectrum is that of independent particles, without local fields or spin–orbit coupling. The free electrons' damping isn't calculated, but taken as 0.1 eV. The transitions between bands are smeared by 0.1 eV, and their lifetimes, which would smooth peaks and dips, are left out.", "A reflectance is a flat surface's at normal incidence, and the colour is that of its mirror reflection in daylight. They and ε are means over polarisations. The film is free-standing and has that mean ε, and the sunlight is AM1.5G. The sphere is far smaller than the wavelength, and a value for a range is a mean over photon energy.", "These are the figures of the magnetic order that is given, and can change much with that order. The plasma energy and colour can be far off if the moments are false.", "The lowest plasmon is taken as the first energy at which ε₁ rises through zero with an ε₂ under 2, or under 5 if that zero is sharp. The strongest peak of energy loss can lie far higher. Over 8 eV ε₁ often grazes zero, so the plasmon can be many eV wide, and another zero could have counted. Its energy hasn't been tested against measurement.", "The remaining notes are on the crystal's structure and ground state.", "r²SCAN puts the magnetic metals Cr, Fe and Co too low in energy beside many of their compounds, so one that has been made can seem unstable, most of all where that element is among its competing phases. r²SCAN puts grey tin, the reference for Sn, about 0.1 eV per atom too far below white tin, the metal (against the real difference in Mehl et al., arXiv:2010.07168). So a metal's formation energy can be about 0.1 eV too high for each Sn atom, as our fit to measured intermetallics also finds, with a wide scatter. That changes its energy above the hull only where elemental Sn is a competing phase.", "r²SCAN can give a metal moments that are too large, or that the real one lacks, and can choose the wrong order."], "values": {"unscreened_plasma_energy_of_free_electrons_eV": 2.54, "least_unscreened_plasma_energy_over_polarisations_eV": 1.89, "polarisation_of_plasmon_and_onset": "across c", "lowest_plasmon_eV": 16.02, "interband_onset_eV": null, "reflectance_percent": {"450 nm": 50, "550 nm": 52, "633 nm": 51, "650 nm": 51}, "permittivity_at_633_nm": {"ε1": 10, "ε2": 23}, "interband_ε2": {"0.5 eV": 40, "0.75 eV": 33, "1 eV": 23, "1.25 eV": 22, "1.5 eV": 21, "2 eV": 23, "3 eV": 15, "5 eV": 11}, "colour_CIELAB": {"L*": 77, "a*": -1, "b*": 2, "C*": 3}, "sunlight_absorbed_by_an_opaque_piece_percent": 48, "daylight_through_a_10_nm_film_percent": 20, "width_of_hyperbolic_range_eV": 0.0, "absorption_of_a_small_sphere_in_water_um2_per_um3": {"400 to 700 nm": 12, "700 to 1350 nm": 4.6}, "mean_interband_ε2_from_800_to_2500_nm": 27}, "structure": {"cell": {"a": 5.132, "c": 4.511}, "sites": [["Fe", "3f", 0.5, 0, 0], ["Ga", "1a", 0, 0, 0], ["Sn", "2d", "1/3", "2/3", 0.5]], "relaxed_in": "r²SCAN", "starting_structure": "a calculated one, made by putting other elements into a structure from the Materials Project or the Crystallography Open Database and relaxing it with the learned potential PET-OMat"}, "ground_state": {"method": "r²SCAN", "program": "dft", "energy_above_hull_meV_per_atom": 86, "magnetic_order": "antiferromagnetic"}, "notes_on_the_results": {"notes": ["The free electrons' plasma energy is 2.54 eV (2.8 across c and 1.9 along c). The plasmon is given for light polarised across c, where the crystal conducts best. That polarisation's ε₁ first rises through zero at 0.73 eV, but with an ε₂ of 30 that is too damped to count as a plasmon. The lowest zero that is sharp, or has little loss, is the plasmon at 16.02 eV.", "For light polarised across c, the ε₂ of the transitions between bands is already over 1 at 0.3 eV, the lowest energy that is looked at, so no onset is given. A clear window, in which it stays under 1 just above the plasmon, is looked for only where the plasmon lies under 5 eV.", "The absorption of a small sphere of it in water has no strong, clear peak between 0.5 and 5 eV, but rises to 49 μm² per μm³ by 5 eV. The sphere's plasmon needs ε₁ near −3.5 and a small ε₂.", "From 2.33 eV to 3.50 eV, ε₁ is negative for one polarisation and positive for another, and that is the widest of several such stretches. But to count as hyperbolic it has to be larger in size than ε₂ in both, and no such range is 0.05 eV wide. Within that stretch it comes nearest at 3.08 eV, where ε is 5.3 + 15i across c and −4.3 + 15i along c."]}, "run_times": {"this_property": ["r²SCAN single point with independent-particle optics (12 atoms, 600 k-points, 91 empty bands, spin-polarised): 42 min on 16 vCPUs (AMD EPYC)."]}}